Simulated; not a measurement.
{"property": "capture of carriers at a defect's level", "host": "monoclinic HfO₂", "formula": "HfO2", "space_group": "P2_1/c", "defect": "an interstitial B", "symbol": "B_i", "level": "(+2/+1)", "method": "Every value is calculated by DFT, and not measured, in our plane-wave PAW DFT code. Each is under its method's name: the screened hybrid HSE06; DD-r²SCAN, which is r²SCAN with a share of 1/ε∞ = 0.22 of unscreened exact exchange; the middle-range hybrid HISS; or plain r²SCAN, whose gap is too narrow. The cell has 144 sites, on r²SCAN's lattice, with one mean-value k-point and smooth cutoffs centred on 510 eV (HSE06 and HISS) and 540 eV (DD-r²SCAN and r²SCAN). Each charge's start came from a search of many sites, shapes and spins in r²SCAN and HSE06. HSE06 relaxed those starts. To find two states that a downhill path joins, one charge's structure is then given the other charge and relaxed. Each method relaxed both states at those spins, and followed each along the line through the minima, with closed shells kept unpolarised. Lower electronic states were searched for at both minima's structures, and not at the other points. The points take a looser SCF tolerance than the default, which moved a test's energy by under 0.2 meV. Where the carrier leaves its orbital on the defect, the difference of the two curves is extended as a straight line. Levels have Kumagai and Oba's correction (Phys. Rev. B 89, 195205), and count from that method's own band edges. The ions beyond the cell are added, as a second vibration that a point charge displaces, to the relaxation energies, Huang–Rhys factors, light, barriers and cross-sections. Cross-sections follow Alkauskas, Yan and Van de Walle (Phys. Rev. B 90, 075202), on each method's anharmonic curves. All take HSE06's electron–phonon coupling with the bands within 26 meV of the edge, uncorrected for the cell's charge, and a point charge's Sommerfeld factor at HSE06's harmonic mean mass. That analysis is by our own code. There is no spin–orbit coupling, dispersion term, vibrational entropy or narrowing of the gap by vibrations.", "lab_check": {"result": "This kind missed most of the marks that were set before it was compared with measurements. Only its levels passed. The figures are HSE06's, mostly for Si, Ge and GaN, and no gate oxide or silicon nitride was checked.", "levels": "Passed in HSE06 and DD-r²SCAN, and missed in the other two. 55 of 57 were found, and missed by 0.13 eV on average (10% of the gap), and by up to 0.67. DD-r²SCAN's missed by 0.13, HISS's by 0.18 and r²SCAN's by 0.28. Differences within a host missed by 0.14 eV, which is 90% of their mean size, though those over 0.2 eV had the right sign in 93% of pairs. The only three in oxides (Ga₂O₃ and ZnO) were all about 0.4 eV too shallow (34 to 71% of their depth). HSE06's gaps of GaN and AlN are 8% too narrow, and the other hybrids' 5 to 16% too wide. Oxides' gaps may be further off.", "relaxation_energies": "Missed. 20 were too large by 0.17 eV on average (53% of the measured mean), as an offset and not a factor, and the other hybrids' were larger still. In GaN about 0.07 eV of that comes from how the measured ones are defined. Changes within a host were good to 28%, and those over 0.1 eV had the right sign in 96% of pairs. Ten phonon energies were 37% too low, largely as they leave out the ions beyond the cell.", "light": "Missed. All 16 energies were too low, by 0.45 eV on average (17%; DD-r²SCAN's missed by 12% and HISS's by 11%) and by up to 1.3 in ZnO, though changes over 0.2 eV within a host all had the right sign. Ten widths in GaN were within 11% on average, but their order was unreliable.", "cross_sections": "Missed badly. 30 of 44 got a value. The 16 that release under three times their relaxation energy were off by a median factor of 10, and by up to 10⁵. The other 14 were off by a median factor of about 6,000, and by up to 10¹⁰ or more, nearly all too low, as were all 7 at attractive centres.", "barriers": "Missed. The cross-sections' own had a value for only 11, which missed by 0.02 eV on average, or as much as their size. Of the 16 classical barriers on the curves, 8 were under 0.1 eV, and the rest were 0.12 to 2.3 eV. So a high barrier or a small cross-section here doesn't show that the real capture is slow."}, "known_error": "A random sample, of 69 levels of 25 defects, was repeated in HSE06 in a cell about twice as large, at one k-point. In gaps over 2 eV the levels moved by 0.3% of the gap on average, the relaxation energies by 1.5% of their mean and the barriers by 5% of theirs. In narrower gaps those were 1.3%, 7% and 27%, the last mostly in a few cases. Cross-sections typically moved under twofold, but at worst by over 10⁵ (in Ge). By the later, fuller set of those repeats, about one in nine distances between the minima, and one in seven Huang–Rhys factors, moved by 10% or more. Searching 26 crossings in all coordinates changed their barriers by about 20% of their mean, and lowered 5 by over 0.1 eV. In a small cell, VASP's HSE06 repeated 172 sums of the two relaxation energies to 0.3% of their mean in the wider gaps, and to 0.5% in the narrower. In one more it ended in another electronic state, and was 55% higher. A barrier that rests on an extended curve is rough. Searching 47 defects again, with three times the random moves, found a state that was over 0.1 eV lower at 5 of their 154 stable charges (3%), all in oxides.", "definitions": "Q is the mass-weighted distance along the straight line from the higher charge's minimum (x = 0) to the lower's (x = 1). A charge's relaxation energy is its energy at the other's structure above its own minimum. Its phonon energy is from the cell's curvature along Q about that minimum, and its Huang–Rhys factor counts the phonons in its relaxation. A barrier on the curves is the least classical energy at which the two states meet, with the carrier at its band's edge. Tunnelling or a crossing off the line can make a real activation energy far lower, and a repulsive centre's field adds to it. Marcus's is (released − λ)²/4λ, for the mean relaxation energy λ, where the two are within twofold. A capture is inverted if it releases more than the final charge's relaxation energy. Light's energies are vertical ones, between the level and that band's edge. They're given where they lie in the gap and both charges keep the carrier on the defect, and don't show that it glows. A width is at half height, for a Gaussian. It takes one vibration along the line for all those in the cell, and so is narrower than they would give wherever soft and stiff ones both take part. A cross-section is for direct capture by many phonons alone, into one final structure, and is the coefficient over √(3kT/m), with the density-of-states mass. It leaves out capture through excited or hydrogen-like states, other vibrations, Auger capture and light, so a real one can be far larger. The carrier is taken to be in its band, though many oxides trap holes by themselves. A host's atom between the sites, with an empty site beside it, has sometimes just swung aside by about 1 Å, with its bonds whole. A small v is a vacancy.", "notes_with_values_in_HSE06_unless_they_name_another_method": ["In this host HSE06 traps a hole with no defect, about 0.11 eV from its band's edge. So a defect binds one only by as much as its level is deeper than that."], "band_gap_eV": {"HSE06": 5.72, "DD-r²SCAN": 6.58, "HISS": 6.58, "r²SCAN": 4.59}, "level_above_valence_band_eV": {"HSE06": 3.0, "DD-r²SCAN": 3.56, "HISS": 3.65, "r²SCAN": 2.33}, "distance_between_the_minima_u½Å": {"HSE06": 2.83, "DD-r²SCAN": 2.74, "HISS": 2.72, "r²SCAN": 2.82}, "longest_move_of_an_atom_Å": {"HSE06": 0.18, "DD-r²SCAN": 0.17, "HISS": 0.17, "r²SCAN": 0.18}, "part_of_each_relaxation_energy_from_ions_beyond_the_cell_eV": 0.28, "states": [{"charge": 2, "net_spin_μB": 1, "structure_in_HSE06": "One B lies between the sites, with 2 O at 1.35 to 1.36 Å and 3 Hf at 2.54 to 2.84 Å.", "relaxation_energy_eV": {"HSE06": 1.43, "DD-r²SCAN": 1.47, "HISS": 1.52, "r²SCAN": 1.36}, "phonon_energy_meV": {"HSE06": 35, "DD-r²SCAN": 36, "HISS": 37, "r²SCAN": 34}, "Huang_Rhys_factor": {"HSE06": 37.0, "DD-r²SCAN": 36.0, "HISS": 37.0, "r²SCAN": 35.0}}, {"charge": 1, "net_spin_μB": 0, "structure_in_HSE06": "One B lies between the sites, with 2 O at 1.40 to 1.42 Å and 3 Hf at 2.45 to 2.67 Å.", "relaxation_energy_eV": {"HSE06": 1.41, "DD-r²SCAN": 1.46, "HISS": 1.51, "r²SCAN": 1.33}, "phonon_energy_meV": {"HSE06": 36, "DD-r²SCAN": 38, "HISS": 39, "r²SCAN": 35}, "Huang_Rhys_factor": {"HSE06": 35.0, "DD-r²SCAN": 35.0, "HISS": 35.0, "r²SCAN": 33.0}}], "electron_capture": {"reaction": "B_i(+2) + e⁻ → B_i(+1)", "centre": "attractive", "energy_released_eV": {"HSE06": 2.72, "DD-r²SCAN": 3.02, "HISS": 2.93, "r²SCAN": 2.26}, "Marcus's_barrier_eV": {"HSE06": 0.3, "DD-r²SCAN": 0.41, "HISS": 0.33, "r²SCAN": 0.15}, "emitted_light_eV": {"HSE06": 1.31, "DD-r²SCAN": 1.56, "HISS": 1.42, "r²SCAN": 0.93}, "its_width_at_0_K_eV": {"HSE06": 0.56, "DD-r²SCAN": 0.58, "HISS": 0.6, "r²SCAN": 0.54}, "absorbed_light_that_frees_the_carrier_eV": {"HSE06": 4.15, "DD-r²SCAN": 4.49, "HISS": 4.45, "r²SCAN": 3.62}, "doubts_on_the_cross_section": "An attractive centre often captures much faster through its hydrogen-like states.", "direct_multiphonon_cross_section_at_300_K_cm²": {"HSE06": 4.1e-17, "DD-r²SCAN": 2.2e-18, "HISS": 2.9e-17, "r²SCAN": 2.2e-15}, "its_range_among_the_hybrids_in_decades": 1.3, "in_HSE06": {"coupling_eV_per_u½Å": 0.027, "coupling_taken_at": "B_i(+1)", "Sommerfeld_factor_at_300_K": 21.0, "coefficient_at_300_K_cm³_per_s": 3.8e-10, "cross_section_cm²": {"150 K": 1.4e-17, "450 K": 1.4e-16}, "its_activation_energy_near_300_K_eV": 0.07}}, "hole_capture": {"reaction": "B_i(+1) + h⁺ → B_i(+2)", "centre": "repulsive", "energy_released_eV": {"HSE06": 3.0, "DD-r²SCAN": 3.56, "HISS": 3.65, "r²SCAN": 2.33}, "Marcus's_barrier_eV": {"HSE06": 0.44, "DD-r²SCAN": 0.75, "HISS": 0.75, "r²SCAN": 0.18}, "emitted_light_eV": {"HSE06": 1.57, "DD-r²SCAN": 2.09, "HISS": 2.12, "r²SCAN": 0.96}, "its_width_at_0_K_eV": {"HSE06": 0.58, "DD-r²SCAN": 0.6, "HISS": 0.62, "r²SCAN": 0.57}, "absorbed_light_that_frees_the_carrier_eV": {"HSE06": 4.41, "DD-r²SCAN": 5.02, "HISS": 5.16, "r²SCAN": 3.66}, "direct_multiphonon_cross_section_at_300_K_cm²": {"HSE06": 1.5e-22, "DD-r²SCAN": "under 1e-24", "HISS": "under 1e-24", "r²SCAN": 1.2e-19}, "in_HSE06": {"coupling_eV_per_u½Å": 0.019, "coupling_taken_at": "B_i(+2)", "Sommerfeld_factor_at_300_K": 0.0014, "coefficient_at_300_K_cm³_per_s": 9.7e-16, "cross_section_cm²": {"150 K": 2.3e-24, "450 K": 2.8e-21}, "its_activation_energy_near_300_K_eV": 0.18}}, "agreement_between_methods": {"the_level_lies": {"in the gap's upper half": "HSE06, DD-r²SCAN, HISS and r²SCAN"}, "the_lower_barrier_on_the_curves_is": {"the electron's": "HSE06, DD-r²SCAN and HISS", "neither, within 0.05 eV or both too high": "r²SCAN"}, "the_electron's_capture_is": {"inverted": "HSE06, DD-r²SCAN, HISS and r²SCAN"}, "the_hole's_capture_is": {"inverted": "HSE06, DD-r²SCAN, HISS and r²SCAN"}, "range_of_λ_among_the_hybrids_as_percent_of_its_mean": 7}, "atoms_in_HSE06": {"orbital_that_takes_the_carrier": "By Löwdin's projections at x = 0.5 and one k-point, which can make like atoms differ, it has 43% on B1 (mostly p), 17% on Hf2 (mostly d), 5% on O5 (mostly p) and 5% on O3 (mostly p), and 1% on the half of the atoms that is furthest from the defect.", "bonds_and_near_distances_that_change_most_Å_from_+2_to_+1": ["Hf3–B1 2.924 → 2.672", "Hf2–B1 2.587 → 2.453", "O1–Hf1 2.237 → 2.148", "Hf2–O9 2.179 → 2.265", "Hf4–O7 2.227 → 2.146", "Hf2–O8 2.233 → 2.311"], "columns": "atom | place at x = 0, in Å from the defect's middle | move to x = 1, in Å | moments at x = 0 and 1, in μB | Bader charges likewise", "nearest_atoms": ["B1 | 0.00 0.00 0.00 | 0.07 -0.15 0.04 | 0.41 0.00 | 1.65 1.12", "O1 | -0.30 -0.97 0.90 | -0.12 -0.07 0.11 | 0.07 0.00 | -1.56 -1.55", "O2 | -0.70 1.16 0.07 | 0.03 -0.09 0.01 | 0.06 0.00 | -1.56 -1.54", "O3 | 1.99 1.05 -0.79 | 0.07 0.05 -0.02 | 0.08 0.00 | -1.39 -1.39", "Hf1 | -2.35 -0.07 0.95 | 0.02 0.01 -0.01 | 0.01 0.00 | 2.74 2.74", "O4 | 1.47 1.06 1.79 | 0.00 0.00 0.01 | 0.00 0.00 | -1.41 -1.41", "O5 | 0.14 -2.07 -1.53 | 0.05 -0.12 -0.09 | 0.06 0.00 | -1.35 -1.35", "Hf2 | 1.28 -0.47 -2.20 | -0.03 0.01 0.11 | 0.15 0.00 | 2.71 2.65", "O6 | -0.44 0.63 -2.49 | -0.01 0.00 0.00 | 0.03 0.00 | -1.35 -1.35", "Hf3 | 0.92 -2.75 0.35 | -0.01 0.08 -0.04 | 0.01 0.00 | 2.78 2.76", "O7 | 2.44 -1.53 -0.57 | 0.11 -0.04 -0.02 | 0.02 0.00 | -1.41 -1.41", "O8 | 2.37 1.06 -3.39 | 0.01 0.01 0.00 | 0.00 0.00 | -1.40 -1.40", "O9 | 2.87 -1.60 -3.19 | 0.01 0.00 0.00 | 0.01 0.00 | -1.41 -1.41", "Hf4 | 3.51 -3.06 -1.78 | 0.00 0.00 -0.01 | 0.00 0.00 | 2.78 2.78"]}, "curves_in_HSE06": {"columns": "x | Q in u½Å | the cell's energy in eV above its own minimum, of B_i(+2) | of B_i(+1). Brackets mark a point that the curve leaves out, as one charge's electrons are changing their state there or before it, and a dash one that wasn't obtained.", "points": ["-1.52 | -4.30 | 2.596 | (5.525)", "-1.11 | -3.15 | 1.398 | 4.203", "-0.73 | -2.06 | 0.598 | 3.009", "-0.35 | -0.99 | 0.139 | 1.954", "0.00 | 0.00 | 0.000 | 1.124", "0.25 | 0.71 | 0.071 | 0.651", "0.50 | 1.41 | 0.286 | 0.297", "0.75 | 2.12 | 0.643 | 0.076", "1.00 | 2.83 | 1.143 | 0.000", "1.34 | 3.79 | 2.052 | 0.148", "1.69 | 4.76 | 3.209 | 0.608", "2.03 | 5.74 | (4.536) | 1.406", "2.39 | 6.76 | – | 2.606"]}, "host_crystal": {"primitive_cell_Å": ["5.1136 0.0000 -0.0068", "0.0000 5.1816 0.0000", "-0.8647 0.0000 5.2237"], "supercell_matrix": [[-1, 2, -1], [1, 2, 1], [2, -1, -1]], "nearest_image_Å": 12.4, "means_over_directions_in_r²SCAN": {"optical_permittivity": 4.55, "static_permittivity": 17.6, "mean_longitudinal_optical_phonon_meV": 83}, "masses_of_one_band_and_valley_in_HSE06": {"electron": {"density_of_states": 1.6, "harmonic_mean": 1.3}, "hole": {"density_of_states": 3.1, "harmonic_mean": 2.7}}}, "notes_on_the_results": {"notes_with_values_in_HSE06_unless_they_name_another_method": ["This B_i(+2) lies 0.52 eV above the lowest that was found at that charge, and so is metastable. The level between the two charges' lowest states is at 3.51 eV from the valence band's edge.", "B_i(+2) is never the lowest charge (a negative U), by at least 0.40 eV: +3 and +1 are equal at 3.92 eV from the valence band's edge."]}, "run_times": ["HSE06 relaxation and search for lower electronic states in our DFT code, 4 runs (145 atoms): 27 to 32 s each on one H200.", "HSE06 in our DFT code: both charges' relaxations, the points of both curves, and the searches for lower electronic states (145 atoms): 250 s on one H200.", "HSE06 relaxation of the perfect supercell, and band edges in the primitive cell, in our DFT code (144 atoms): 19 s on one H200.", "HSE06 electron–phonon couplings with the band edges in our DFT code (145 atoms): 164 s on one H200.", "DD-r²SCAN in our DFT code: both charges' relaxations, the points of both curves, and the searches for lower electronic states (145 atoms): 297 s on one H200.", "DD-r²SCAN relaxation of the perfect supercell, and band edges in the primitive cell, in our DFT code (144 atoms): 17 s on one H200.", "HISS in our DFT code: both charges' relaxations, the points of both curves, and the searches for lower electronic states (145 atoms): 298 s on one H200.", "HISS relaxation of the perfect supercell, and band edges in the primitive cell, in our DFT code (144 atoms): 49 s on one H200.", "r²SCAN in our DFT code: both charges' relaxations, the points of both curves, and the searches for lower electronic states (145 atoms): 1,305 s on 32 vCPUs (AMD EPYC).", "r²SCAN relaxation of the perfect supercell, and band edges in the primitive cell, in our DFT code (144 atoms): 20 s on 32 vCPUs (AMD EPYC)."]}